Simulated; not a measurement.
{"formula": "K3Tl(SeO4)2", "space_group": "P-3m1", "property": "refractive index and optical absorption", "method": {"name": "r²SCAN by independent particles, moved to HSE06's gap, without excitons, local fields, phonons or spin–orbit coupling", "program": "dft", "known_error": "In our tests on 54 crystals with direct gaps over 1.2 eV, it missed the refractive index measured below the gap by 3% on average, while Abbe numbers were about a quarter too high, and absorption near the edge was often only half the measured."}, "notes": ["The remaining notes are on the crystal's structure and ground state.", "The gap in r²SCAN is typically 20 to 30% too narrow, by our tests.", "With spin–orbit coupling a gap in r²SCAN is usually too narrow, so it needn't be nearer the real one than the gap without."], "caution": "Some of these results are doubtful; see the notes after them.", "structure": {"cell": {"a": 6.019, "c": 8.155}, "sites": [["K", "1a", 0, 0, 0], ["K", "2d", "1/3", "2/3", 0.3108], ["Tl", "1b", 0, 0, 0.5], ["Se", "2d", "1/3", "2/3", 0.803], ["O", "2d", "1/3", "2/3", 0.0029], ["O", "6i", 0.1848, 0.8152, 0.7306]], "relaxed_in": "r²SCAN", "starting_structure": "a calculated one, made by putting other elements into a structure from the Materials Project or the Crystallography Open Database and relaxing it with the learned potential PET-OMat"}, "values": {"refractive_index_at_long_wavelengths": 1.71, "electronic_permittivity": 2.93, "refractive_index_at_589_nm": 1.74, "refractive_index_at_589_nm_by_polarisation": {"across c": 1.73, "along c": 1.77}, "birefringence_at_long_wavelengths": 0.038, "birefringence_at_589_nm": 0.041, "abbe_number": 32, "onset_of_direct_absorption_at_1_per_μm_eV": 5.13, "onset_above_band_gap_eV": 0.33, "onset_of_direct_absorption_at_10_per_μm_eV": 5.22, "direct_absorption_at_589_nm_per_μm": 0, "efficiency_of_an_ideal_solar_cell_0.5_μm_thick_by_direct_absorption_percent": 0.0}, "ground_state": {"method": "r²SCAN", "program": "dft", "energy_above_hull_meV_per_atom": 35, "magnetic_order": "none"}, "notes_on_the_results": {"notes": ["Every transition is moved up by 0.82 eV, which makes the least direct gap 5.13 eV, as in HSE06. The band gap in HSE06 is 4.80 eV, and without phonons nothing is absorbed between the two.", "The transition across r²SCAN's least direct gap, at M, is allowed: its Kane energy 2|p|²/m is 1.54 eV, as a mean over polarisations (2.0 across c and 0.59 along c).", "Up to 12 eV, the mean ε₂, smoothed by 0.1 eV, has peaks of 2.4 at 5.5 eV, 3.4 at 7.1 eV, 2.9 at 9.7 eV and 2.9 at 10.7 eV.", "Spin–orbit coupling, which is left out, narrows the least direct gap by 0.15 eV, and may move the onsets by as much.", "The onsets share the error of HSE06's gap. In our tests on crystals other than halides to which it gave 4 to 6 eV, HSE06 missed 14 measured band gaps by 0.4 eV on average, nearly always too narrow, and 28 edges of absorption by as much, either way."]}, "run_times": {"this_property": ["HSE06 single point with band energies (14 atoms, 18 k-points, bands at 2 k-points): 13 s on 16 vCPUs (Intel Xeon).", "r²SCAN single point with independent-particle optics (14 atoms, 100 k-points, 111 bands, k·p interpolation between the k-points): 25 s on 4 vCPUs (AMD EPYC).", "r²SCAN single point with independent-particle optics (14 atoms, 100 k-points, 1 k-point for the optics, 28 empty bands): 9 s on 4 vCPUs (AMD EPYC).", "Together these used 5.7 vCPU-minutes."]}}